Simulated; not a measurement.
{"material": "amorphous Zr₄₆Sc₂₂Hf₁₈Al₁₄ oxide", "family": "amorphous high-κ oxides", "design": {"base": "Zr", "second": "Al", "second_percent": 14, "third": "Hf", "third_percent": 18, "fourth": "Sc", "fourth_percent": 22, "nitrogen": 0}, "nominal_atomic_percent": {"Al": 4.96, "Hf": 6.38, "O": 64.54, "Sc": 7.8, "Zr": 16.31}, "method": "One cell of this glass, which learned potentials quenched from the melt and DFT then relaxed. One cell's values scatter about the glass's. Springs kept the hot anions from pairing. So fast a quench leaves more disorder than a real glass has, and the composition may really crystallise or unmix. VASP then calculated the cells in r²SCAN+rVV10 at one k-point, without spin. A learned potential proposes how the ions follow a strain or a field, and directions in which it slides are pinned. That can leave one cell's modulus a fifth too high. The moduli are Voigt's averages, an upper bound. Neighbours are counted within 1.32 times the cation's usual distance to its three nearest anions, and their means are over the cations. The mean bond length averages each kind of bond's median. The formation energy is from the elements' crystals and molecules, with no correction. The electrons' responses are plain r²SCAN's. The spectrum is of independent electrons on a finer mesh, with the empty bands raised by HSE06's shift. Tauc's line is fitted where α is 30,000 to 200,000 per cm, and no gap is given where it ends well below the cells' lowest transitions. The index is at 633 nm, from ε∞ in a finite field, with that spectrum's dispersion.", "check_against_measurements": {"summary": "Against measurements on dense films and bulk glasses of oxides and oxynitrides, this method's mean error, and its root-mean-square error in a change, were: density 1% low and 5% (45 cases); Young's modulus 18% low and 21% (29 cases); index 1% high and 3% (34 cases); dielectric constant κ 3% low and 37% (76 cases); Tauc gap 13% low and 23% (31 cases, and 1 with no value). Over amorphous materials of all sorts, they were 1% high and 2% for 50 bond lengths, and 1% high and 13% for 53 coordination numbers. No formation energy or thermal conductivity was compared.", "properties": {"density": {"bar": "met", "least_change_taken_as_resolved": "12%"}, "Young's modulus": {"bar": "missed, with an error in a change of 21% (23% among films), against a bar of 11% and 64% for predicting no change", "least_change_taken_as_resolved": "26%"}, "refractive index": {"bar": "missed, with an error in a change of 4.1% among films, against a bar of 3.5% and 19% for predicting no change", "least_change_taken_as_resolved": "7%"}, "dielectric constant κ": {"bar": "missed, with an error in a change of 37% (45% among films), against a bar of 15% and 90% for predicting no change", "least_change_taken_as_resolved": "57%"}, "Tauc gap": {"bar": "missed, with an error in a change of 23%, against a bar of 9% and 39% for predicting no change", "least_change_taken_as_resolved": "26%"}, "mean bond length": {"bar": "missed, with an error in a change of 2.7% among films, against a bar of 2% and 22% for predicting no change", "least_change_taken_as_resolved": "4%"}, "mean coordination number": {"bar": "missed, with an error in a change of 13% (15% among films), against a bar of 10% and 69% for predicting no change", "least_change_taken_as_resolved": "17%"}}}, "known_limit": "In the comparison with measurements, five of nine films with much La or Zr had a calculated κ of 1.6 to 1.8 times the measured one, though two of LaLuO₃ had a third too little. So a rise in κ that comes from adding either may not be real.", "atoms_in_the_cell": {"Al": 6, "Hf": 6, "O": 65, "Sc": 8, "Zr": 16}, "density_g_per_cm3": 5.54, "youngs_modulus_gpa": 152.535, "mean_coordination": 6.056, "mean_bond_length_angstrom": 2.081, "formation_energy_ev_per_atom": -3.647, "static_dielectric_constant": 18.769, "refractive_index": 2.078, "tauc_gap_ev": 5.375, "bulk_modulus_gpa": 153.113, "shear_modulus_gpa": 57.174, "electronic_dielectric_constant": 4.185, "hse06_gap_between_levels_at_gamma_ev": 5.436, "failures": [], "structure_from_the_learned_potential": {"cubic_cell_side_angstrom": 10.713, "positions_angstrom": {"Al": [[1.261, 7.586, 8.911], [0.548, 3.69, 4.462], [0.132, 4.72, 1.912], [8.766, 2.46, 2.681], [7.51, 2.862, 5.276], [2.919, 1.468, 3.415]], "Hf": [[7.631, 10.598, 1.591], [5.732, 4.151, 2.51], [10.561, 0.057, 9.737], [9.649, 5.499, 9.685], [0.71, 10.501, 5.84], [3.196, 8.343, 5.855]], "O": [[3.863, 2.201, 7.884], [3.014, 6.83, 4.427], [3.426, 2.618, 10.495], [6.49, 0.759, 0.014], [10.222, 6.363, 2.029], [7.559, 9.977, 8.251], [2.87, 4.426, 6.096], [7.773, 7.067, 6.656], [2.376, 10.0, 6.9], [6.669, 1.331, 5.588], [5.141, 4.594, 4.459], [5.828, 3.295, 0.599], [10.16, 3.437, 3.084], [7.309, 9.373, 3.206], [4.854, 5.738, 10.408], [2.862, 5.136, 9.164], [6.529, 7.026, 4.415], [6.892, 8.933, 0.56], [7.619, 4.466, 5.902], [0.158, 8.886, 9.187], [4.828, 7.339, 6.637], [1.298, 8.645, 5.079], [6.937, 9.523, 5.68], [0.892, 3.62, 8.669], [4.512, 7.968, 1.4], [4.103, 10.523, 10.346], [0.073, 4.207, 6.084], [9.394, 1.767, 9.303], [7.65, 5.025, 10.244], [9.478, 9.754, 5.44], [9.053, 4.16, 8.241], [9.082, 0.758, 3.052], [1.269, 0.487, 3.934], [9.765, 6.794, 4.823], [1.233, 1.764, 6.395], [5.939, 0.708, 2.536], [6.427, 2.667, 8.76], [0.74, 6.537, 10.327], [9.375, 10.062, 0.625], [1.767, 4.428, 1.151], [3.174, 0.335, 2.033], [7.371, 3.159, 3.508], [8.996, 2.09, 5.957], [2.107, 2.913, 4.142], [0.442, 1.527, 0.939], [8.222, 2.059, 1.12], [1.094, 5.18, 3.638], [1.912, 7.543, 1.831], [4.886, 9.854, 7.896], [2.865, 7.884, 9.925], [6.493, 5.967, 2.026], [2.34, 7.142, 7.489], [5.972, 7.744, 9.166], [1.539, 1.002, 9.317], [3.968, 1.059, 4.801], [10.193, 0.3, 7.524], [10.336, 8.788, 2.796], [3.991, 5.469, 2.295], [5.219, 5.053, 7.772], [8.814, 7.209, 10.473], [10.655, 6.297, 7.935], [1.074, 9.714, 0.704], [4.429, 9.043, 4.374], [10.136, 4.09, 0.32], [4.149, 2.712, 2.597]], "Sc": [[4.257, 6.691, 8.571], [6.42, 8.407, 7.252], [3.11, 2.403, 6.083], [9.189, 5.62, 6.493], [4.919, 7.21, 3.208], [6.035, 5.665, 5.949], [3.136, 4.789, 4.015], [3.306, 0.344, 8.419]], "Zr": [[3.054, 9.236, 0.924], [4.817, 3.714, 9.203], [1.652, 5.108, 7.482], [6.721, 6.794, 0.211], [8.242, 0.176, 6.575], [8.195, 8.145, 4.583], [0.13, 0.068, 2.326], [6.037, 9.861, 9.639], [0.789, 7.229, 3.674], [5.692, 10.642, 4.362], [2.93, 6.064, 0.571], [10.287, 2.498, 7.529], [4.71, 1.5, 0.985], [7.844, 2.967, 10.076], [1.398, 2.853, 10.507], [10.418, 8.01, 0.785]]}}, "structure_relaxed_by_dft": {"cubic_cell_side_angstrom": 10.704, "positions_angstrom": {"Al": [[1.249, 7.554, 8.891], [0.545, 3.686, 4.467], [0.136, 4.709, 1.926], [8.766, 2.449, 2.683], [7.506, 2.866, 5.266], [2.91, 1.465, 3.405]], "Hf": [[7.621, 10.598, 1.588], [5.735, 4.153, 2.502], [10.524, 0.025, 9.694], [9.648, 5.485, 9.687], [0.712, 10.487, 5.835], [3.191, 8.326, 5.834]], "O": [[3.839, 2.21, 7.887], [3.027, 6.817, 4.414], [3.422, 2.618, 10.487], [6.488, 0.772, 0.0], [10.213, 6.35, 2.028], [7.567, 9.976, 8.256], [2.87, 4.423, 6.077], [7.782, 7.065, 6.65], [2.381, 9.986, 6.889], [6.662, 1.341, 5.58], [5.137, 4.572, 4.455], [5.839, 3.284, 0.607], [10.145, 3.438, 3.096], [7.292, 9.37, 3.203], [4.857, 5.732, 10.39], [2.855, 5.147, 9.168], [6.518, 7.03, 4.425], [6.88, 8.929, 0.569], [7.618, 4.467, 5.894], [0.148, 8.857, 9.159], [4.831, 7.351, 6.636], [1.293, 8.639, 5.068], [6.927, 9.523, 5.683], [0.899, 3.614, 8.665], [4.486, 7.935, 1.376], [4.096, 10.518, 10.338], [0.08, 4.206, 6.09], [9.382, 1.754, 9.301], [7.648, 5.018, 10.241], [9.471, 9.751, 5.43], [9.046, 4.148, 8.249], [9.072, 0.747, 3.06], [1.278, 0.477, 3.938], [9.763, 6.787, 4.824], [1.234, 1.758, 6.39], [5.939, 0.723, 2.529], [6.418, 2.674, 8.742], [0.742, 6.528, 10.328], [9.372, 10.068, 0.62], [1.773, 4.437, 1.169], [3.175, 0.321, 2.038], [7.367, 3.16, 3.498], [8.991, 2.1, 5.954], [2.097, 2.903, 4.135], [0.489, 1.566, 1.022], [8.235, 2.04, 1.121], [1.09, 5.175, 3.642], [1.908, 7.548, 1.832], [4.886, 9.863, 7.893], [2.851, 7.881, 9.9], [6.496, 5.975, 2.031], [2.337, 7.127, 7.467], [5.968, 7.738, 9.154], [1.507, 1.0, 9.317], [3.967, 1.058, 4.791], [10.184, 0.293, 7.512], [10.304, 8.775, 2.792], [4.008, 5.461, 2.288], [5.19, 5.054, 7.751], [8.809, 7.203, 10.469], [10.656, 6.285, 7.945], [1.064, 9.714, 0.691], [4.425, 9.04, 4.365], [10.139, 4.076, 0.326], [4.136, 2.712, 2.592]], "Sc": [[4.248, 6.697, 8.558], [6.435, 8.394, 7.25], [3.118, 2.403, 6.073], [9.187, 5.624, 6.484], [4.921, 7.221, 3.204], [6.018, 5.652, 5.939], [3.13, 4.772, 3.985], [3.289, 0.341, 8.418]], "Zr": [[3.038, 9.23, 0.91], [4.808, 3.712, 9.194], [1.661, 5.088, 7.471], [6.722, 6.792, 0.209], [8.232, 0.184, 6.569], [8.196, 8.148, 4.575], [0.134, 0.069, 2.325], [6.031, 9.855, 9.626], [0.782, 7.225, 3.666], [5.688, 10.64, 4.355], [2.936, 6.069, 0.574], [10.28, 2.493, 7.533], [4.705, 1.503, 0.983], [7.835, 2.956, 10.073], [1.394, 2.855, 10.516], [10.4, 8.0, 0.787]]}}, "run_times": ["melt and quench on the learned potential PET-MAD-S 1.6 (with VASP's single points, to correct its pressure), 6 runs (96 to 101 atoms): 3,001 to 7,954 s each on 4 vCPUs (AMD EPYC, Intel Xeon).", "r²SCAN+rVV10 relaxation in VASP, 6 runs (96 to 101 atoms): 304 to 2,098 s each on 16 vCPUs (AMD EPYC, Intel Xeon).", "r²SCAN response to a field in VASP, 4 runs (96 to 101 atoms): 1,103 to 2,402 s each on 16 vCPUs (AMD EPYC).", "r²SCAN+rVV10 force constants in VASP, 4 runs (96 to 101 atoms): 690 to 1,096 s each on 16 vCPUs (AMD EPYC, Intel Xeon).", "r²SCAN+rVV10 elastic constants in VASP, 6 runs (96 to 101 atoms): 763 to 1,157 s each on 16 vCPUs (AMD EPYC).", "HSE06 levels in VASP, 4 runs (96 to 101 atoms): 127 to 237 s each on 16 vCPUs (AMD EPYC).", "r²SCAN optical spectrum in VASP, 4 runs (96 to 101 atoms): 633 to 1,221 s each on 16 vCPUs (AMD EPYC, Intel Xeon)."]}